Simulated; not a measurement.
{"formula": "KLiBaBr4", "space_group": "P2_1/m", "property": "effective masses", "method": {"name": "r²SCAN+rVV10 without spin–orbit coupling or phonons, as the bare bands' conductivity masses, averaged over each edge's carriers at 300 K", "program": "The DFT code and BoltzTraP2 26.3.1", "known_error": "In our tests against HSE06 with spin–orbit coupling, r²SCAN's mean masses were 8% off for the electrons of 12 semiconductors and 13% off for the holes of nine, which were mostly too light."}, "notes": ["A carrier's mass is the harmonic mean over directions.", "The distance to the next band is the least at one k-point, among the states within 0.1 eV of the edge.", "The remaining notes are on the crystal's structure and ground state.", "The gap of a halide in r²SCAN+rVV10 is typically 25 to 35% too narrow, by our tests."], "structure": {"cell": {"a": 7.007, "b": 7.226, "c": 9.193, "beta": 109.67}, "sites": [["K", "2e", 0.1997, 0.25, 0.0455], ["Li", "2e", 0.7607, 0.25, 0.1928], ["Ba", "2e", 0.2657, 0.25, 0.5717], ["Br", "2e", 0.573, 0.25, 0.3783], ["Br", "2e", 0.591, 0.25, 0.9127], ["Br", "4f", -0.009, 0.4965, 0.7266]], "relaxed_in": "r²SCAN+rVV10", "starting_structure": "a calculated one from the Alexandria database"}, "values": {"electron_mass_mₑ": 0.52, "electron_masses_by_direction_mₑ": {"along b": 0.46, "at 2° from c": 0.48, "at 2° from the normal to the bc plane": 0.64}, "electron_density_of_states_mass_mₑ": 0.56, "effective_density_of_conduction_states_at_300_K_per_cm3": 1e+19, "conduction_bottom_at": "Γ", "distance_to_the_next_conduction_band_eV": 0.56, "hole_mass_mₑ": 1.2, "hole_masses_by_direction_mₑ": {"along b": 0.44, "at 9° from a": 11, "at 9° from the normal to the ab plane": 14}, "hole_density_of_states_mass_mₑ": 3.1, "effective_density_of_valence_states_at_300_K_per_cm3": 1.3e+20, "valence_top_at": "Γ", "distance_to_the_next_valence_band_eV": 0.0}, "ground_state": {"method": "r²SCAN+rVV10", "program": "dft", "energy_above_hull_meV_per_atom": 38, "magnetic_order": "none"}, "run_times": {"this_property": ["r²SCAN+rVV10 single point with band energies, 6 runs (14 atoms, 24 k-points): from 9 s (bands at 42 k-points) to 28 s (bands at 320 k-points) on 16 vCPUs (Intel Xeon), summing to 1.9 min.", "BoltzTraP2, band interpolation and Boltzmann transport (14 atoms, 6 bands, 527 irreducible k-points): 14 s on 4 vCPUs (Intel Xeon).", "Together these used 31 vCPU-minutes."]}}